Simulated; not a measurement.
{"series": "Crystals of M2(C3H3N2)2(CO)4 (C3H3N2 is c1cn[n-]c1)", "what_changes": "the metal M, or the crystal's form", "about": "These values are gathered from the members' own records, and the series may have further members that aren't given here. A pair of members is compared in the methods that have both. The methods disagree on it if two put it in opposite orders, each by more than any stated margin, and it's otherwise too close to tell if one is within that margin. Signs are counted likewise. A percentage is null where the mean size is within the margin. Agreement between methods doesn't show that they're right.", "quantities": [{"quantity": "the static energy of sublimation, in kJ/mol", "methods_and_checks": ["Plane-wave PAW DFT in VASP 6.6.1, at 520 eV, without spin–orbit coupling. rev-vdW-DF2 relaxed the crystal, with its cell and in its starting symmetry unless a mode at Γ proved clearly unstable, and the free molecule. r²SCAN-D4, r²SCAN+rVV10 and, in all but the dearest crystals, PBE0-D4 are single points on those structures. The compound is taken to stay this crystal and to evaporate whole: melting, other crystal forms, the loss of a ligand and decomposition weren't calculated, so a value doesn't show that it can be sublimed. In a check against measurements, rev-vdW-DF2 met our marks for enthalpies and temperatures, but missed our mark for changes between like compounds. They're mostly halides, carbonyls, cyclopentadienyls and β-diketonates, with no amide or alkoxide. Some vibrations, single points and gases' shapes were redone after its first scores. On 69 measured crystals the enthalpy's mean error was 13% in rev-vdW-DF2, 13% in r²SCAN-D4, 19% in r²SCAN+rVV10 and 11% in PBE0-D4, with biases of +8%, +3%, +17% and +3%. Part of that is the measurements', as two of one compound differ by 13% on average, in the 39 that have several. In rev-vdW-DF2 the change between 92 like pairs was off by 14 kJ/mol (81% of its mean size), with the right sign in 40 of the 53 changes of 10 kJ/mol or more. On 29, the kelvins at which a measured pressure is reached were off by 8%, 12%, 8% and 12%, in that order of methods, and the pressures by a mean 1.0, 1.6, 1.0 and 1.7 powers of ten. For the 16 metal-organics, hypothetical packings included, log10 of the calculated pressure over the measured one averaged +1.2, +1.9, +0.1 and +2.4, and 9 M(acac)3's entropies of sublimation were 12 to 20% too high, which r²SCAN+rVV10's high enthalpies offset. Hypothetical packings were off by 24% in 25 enthalpies and 15% in 6 temperatures, in rev-vdW-DF2. The worst temperature, ZrBr4's, was off by -44%."], "members": [{"member": "Rh2(C3H3N2)2(CO)4 in Pnma, COD 4078331", "rev-vdW-DF2": 105.4, "r²SCAN-D4": 109.4, "r²SCAN+rVV10": 123.3, "PBE0-D4": 107.5}, {"member": "Ir2(C3H3N2)2(CO)4 in Pnma, hypothetical, packed as its analogue in COD 4078331", "rev-vdW-DF2": 111.7, "r²SCAN-D4": 116.2, "r²SCAN+rVV10": 129.8, "PBE0-D4": 118.2}], "agreement": {"margin": 2.0, "all methods": {"on_each_member's_sign": {"agree": 2, "disagree": 0}, "on_each_pair's_order": {"agree": 1, "disagree": 0}}, "r²SCAN-D4 against rev-vdW-DF2": {"on_each_member's_sign": {"agree": 2, "disagree": 0}, "on_each_pair's_order": {"agree": 1, "disagree": 0}, "mean_difference": 4.25, "mean_absolute_difference_as_percent_of_the_mean_size": 3.9, "mean_absolute_difference_in_changes_between_members_as_percent_of_their_mean_size": 7.9}, "r²SCAN+rVV10 against rev-vdW-DF2": {"on_each_member's_sign": {"agree": 2, "disagree": 0}, "on_each_pair's_order": {"agree": 1, "disagree": 0}, "mean_difference": 18.0, "mean_absolute_difference_as_percent_of_the_mean_size": 16.6, "mean_absolute_difference_in_changes_between_members_as_percent_of_their_mean_size": 3.2}, "PBE0-D4 against rev-vdW-DF2": {"on_each_member's_sign": {"agree": 2, "disagree": 0}, "on_each_pair's_order": {"agree": 1, "disagree": 0}, "mean_difference": 4.3, "mean_absolute_difference_as_percent_of_the_mean_size": 4.0, "mean_absolute_difference_in_changes_between_members_as_percent_of_their_mean_size": 69.8}}}]}